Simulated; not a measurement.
{"formula": "Mg14CoFeO16", "space_group": "Pmmm", "property": "electric field gradients and quadrupole couplings", "method": {"name": "r²SCAN+U (U = 2.3 eV on Co and 2.5 eV on Fe)", "program": "dft", "known_error": "In our tests on 74 crystals, none a known magnet or with a U, 83 quadrupole couplings lay typically 10% from the measured ones, but small ones can be far off, and in four salts with nearly degenerate d orbitals Fe's Mössbauer splittings were mostly 1.6 to 3 times too large."}, "notes": ["The gradients are for atoms at rest. Vzz is the tensor's principal value of largest size. A coupling is the size of eQVzz/h, for the isotope's tabulated quadrupole moment Q (Stone, IAEA, INDC(NDS)-0833, 2021). A site's number counts its element's sites in the structure's order.", "The gradients are those of the magnetic state, whose order, uneven filling of the orbitals or slight distortion can give a site a gradient or an asymmetry that the structure's symmetry forbids. Where it makes a site's atoms differ, the largest is given. An NQR line leaves out the hyperfine field of that order, which would split it.", "The remaining notes are on the crystal's structure and ground state.", "In our tests on oxides, the gap in r²SCAN with a U missed measured ones by 0.5 eV on average, and was about as often too wide as too narrow.", "r²SCAN+U can choose the wrong magnetic order, or give one to a crystal that really has none."], "caution": "Some of these results are doubtful; see the notes after them.", "structure": {"cell": {"a": 4.204, "b": 8.45, "c": 8.452}, "sites": [["Mg", "1a", 0, 0, 0], ["Mg", "1e", 0, 0.5, 0], ["Mg", "2o", 0.5, 0.2495, 0], ["Mg", "2p", 0.5, 0.2472, 0.5], ["Mg", "2s", 0.5, 0, 0.2499], ["Mg", "2t", 0.5, 0.5, 0.2476], ["Mg", "4u", 0, 0.2499, 0.2502], ["Co", "1c", 0, 0, 0.5], ["Fe", "1g", 0, 0.5, 0.5], ["O", "1b", 0.5, 0, 0], ["O", "1d", 0.5, 0, 0.5], ["O", "1f", 0.5, 0.5, 0], ["O", "1h", 0.5, 0.5, 0.5], ["O", "2m", 0, 0.2496, 0], ["O", "2n", 0, 0.2467, 0.5], ["O", "2q", 0, 0, 0.2459], ["O", "2r", 0, 0.5, 0.244], ["O", "4v", 0.5, 0.2502, 0.2511]], "relaxed_in": "r²SCAN+U (U = 2.3 eV on Co and 2.5 eV on Fe)", "starting_structure": "a calculated one from the Materials Project"}, "values": {"sites": {"Mg1": {"Vzz_1e21_V_per_m2": -0.189, "asymmetry": 0.58, "isotope": "25Mg", "quadrupole_coupling_size_MHz": 0.908, "highest_NQR_line_MHz": 0.257}, "Mg2": {"Vzz_1e21_V_per_m2": -0.48, "asymmetry": 0.41, "isotope": "25Mg", "quadrupole_coupling_size_MHz": 2.32, "highest_NQR_line_MHz": 0.675}, "Mg3": {"Vzz_1e21_V_per_m2": -0.23, "asymmetry": 0.96, "isotope": "25Mg", "quadrupole_coupling_size_MHz": 1.11, "highest_NQR_line_MHz": 0.296}, "Mg4": {"Vzz_1e21_V_per_m2": 0.24, "asymmetry": 0.58, "isotope": "25Mg", "quadrupole_coupling_size_MHz": 1.14, "highest_NQR_line_MHz": 0.322}, "Mg5": {"Vzz_1e21_V_per_m2": -0.162, "asymmetry": 0.16, "isotope": "25Mg", "quadrupole_coupling_size_MHz": 0.778, "highest_NQR_line_MHz": 0.232}, "Mg6": {"Vzz_1e21_V_per_m2": 0.173, "asymmetry": 0.64, "isotope": "25Mg", "quadrupole_coupling_size_MHz": 0.832, "highest_NQR_line_MHz": 0.234}, "Mg7": {"Vzz_1e21_V_per_m2": -0.156, "asymmetry": 0.44, "isotope": "25Mg", "quadrupole_coupling_size_MHz": 0.748, "highest_NQR_line_MHz": 0.217}, "Co": {"Vzz_1e21_V_per_m2": 10.8, "asymmetry": 0.27, "Vzz_axis": "at 55° to its shortest bond (to O)", "isotope": "59Co", "quadrupole_coupling_size_MHz": 110, "highest_NQR_line_MHz": 23.3}, "Fe": {"Vzz_1e21_V_per_m2": 19.0, "asymmetry": 0.02}, "O1": {"Vzz_1e21_V_per_m2": -0.26, "asymmetry": 0.38, "isotope": "17O", "quadrupole_coupling_size_MHz": 0.163, "highest_NQR_line_MHz": 0.048}, "O2": {"Vzz_1e21_V_per_m2": 3.51, "asymmetry": 0.32, "isotope": "17O", "quadrupole_coupling_size_MHz": 2.17, "highest_NQR_line_MHz": 0.64}, "O3": {"Vzz_1e21_V_per_m2": 0.3, "asymmetry": 0.78, "isotope": "17O", "quadrupole_coupling_size_MHz": 0.187, "highest_NQR_line_MHz": 0.051}, "O4": {"Vzz_1e21_V_per_m2": 2.64, "asymmetry": 0.02, "isotope": "17O", "quadrupole_coupling_size_MHz": 1.63, "highest_NQR_line_MHz": 0.489}, "O5": {"Vzz_1e21_V_per_m2": -0.176, "asymmetry": 0.71, "isotope": "17O", "quadrupole_coupling_size_MHz": 0.109, "highest_NQR_line_MHz": 0.03}, "O6": {"Vzz_1e21_V_per_m2": 3.12, "asymmetry": 0.32, "isotope": "17O", "quadrupole_coupling_size_MHz": 1.93, "highest_NQR_line_MHz": 0.569}, "O7": {"Vzz_1e21_V_per_m2": 1.5, "asymmetry": 0.29, "isotope": "17O", "quadrupole_coupling_size_MHz": 0.93, "highest_NQR_line_MHz": 0.274}, "O8": {"Vzz_1e21_V_per_m2": 1.07, "asymmetry": 0.74, "isotope": "17O", "quadrupole_coupling_size_MHz": 0.664, "highest_NQR_line_MHz": 0.183}, "O9": {"Vzz_1e21_V_per_m2": -0.13, "asymmetry": 0.17, "isotope": "17O", "quadrupole_coupling_size_MHz": 0.081, "highest_NQR_line_MHz": 0.024}}}, "ground_state": {"method": "r²SCAN+U", "program": "dft", "energy_above_hull_meV_per_atom": 10, "magnetic_order": "antiferromagnetic"}, "notes_on_the_results": {"notes": ["By Löwdin's projections, Co's d orbitals hold 7.30 electrons, and dxy + dx²−y² − (dxz + dyz)/2 − dz² is +0.41, with z along the axis of Vzz. These counts move charge from anions to cations, so they compare only between sites with like neighbours, and to about 0.03 electron. A positive imbalance makes Vzz more positive, but uneven p orbitals, which aren't counted, often outweigh it.", "Where the asymmetry is near 1, Vzz's sign and axis say little.", "The remaining notes are on the crystal's structure and ground state.", "The lowest calculated mixture of competing phases rests on the fitted energy of Co, with which that metal's compounds are usually off by 0.1 eV for each of its atoms, and seldom by over 0.3. Alloys and other metal-rich compounds of Co are left out in r²SCAN+U, and one of them might lower the mixture.", "The electrons with a U may settle in several states, and this is the lowest that a search found in this cell."]}, "run_times": {"this_property": ["r²SCAN+U single point with electric field gradients (64 atoms, 90 k-points, spin-polarised): 2.0 min on 16 vCPUs (AMD EPYC).", "r²SCAN+U single point (64 atoms, 90 k-points, spin-polarised): 4.9 min on 16 vCPUs (AMD EPYC).", "Together these used 1.9 vCPU-hours."]}}